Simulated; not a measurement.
{"formula": "SnGeO4", "space_group": "Cmmm", "property": "lattice thermal conductivity", "of": {"temperature_K": 300}, "method": {"name": "the phonons' Boltzmann equation with three-phonon, four-phonon and isotope scattering, and wave-like tunnelling between branches, on forces from r²SCAN", "program": "The DFT code, phono3py 4.13 and FourPhonon 1.3, with our own scripts for the force constants", "known_error": "In our test of r²SCAN near 300 K on 44 crystals that are bonded in three dimensions, it lay typically 13% above single crystals' measured values and 50% above polycrystals', and one in ten was off by a factor of 2."}, "notes": ["Sn and Ge are ordered here on sites with like surroundings, over which a real sample may mix them at random. The conductivity is the ordered model's. Scattering by disorder is left out, so the disordered alloy's may be several times lower, above all where it mixes unlike masses.", "The conductivity is a mean over directions, for the perfect lattice as it is at 0 K, whether or not that survives to this temperature.", "The force constants were fitted to the forces in 156 randomly displaced supercells, with Born charges found by perturbation theory with r²SCAN.", "The strongest bonds set the cubic forces' share, which says little of a loosely held atom.", "The carriers' medians are weighted by the heat that each mode carries, and that of the free path needn't be the product of the other two. These medians follow whichever modes still carry the heat, so more scattering can raise them.", "Branches are counted from the lowest at each wavevector.", "The phonons' mesh has 2,142 wavevectors, and a listed mode's share of the heat is that of all its equivalent wavevectors together. The modes nearest Γ also stand for the longer waves that the mesh misses, so their shares, and those of the lowest frequencies, depend on the mesh.", "Tunnelling between branches is in the conductivity, and is left out of the shares of the heat and of the medians.", "The grains' walls are taken to scatter every phonon. The values by axis within one grain have the bulk crystal's tunnelling.", "An element's sites are numbered in the order in which the structure lists them.", "Wavevectors q are in the reciprocal axes of the conventional cell.", "The values leave out spin–orbit coupling.", "The remaining notes are on the crystal's structure and ground state.", "The gap of an oxide of Zn, Cd, In or tetravalent Sn in r²SCAN is often half the real one."], "structure": {"cell": {"a": 6.428, "b": 6.544, "c": 3.043}, "sites": [["Sn", "2a", 0, 0, 0], ["Ge", "2c", 0.5, 0, 0.5], ["O", "4h", 0.2084, 0, 0.5], ["O", "4i", 0, 0.3166, 0]], "relaxed_in": "r²SCAN", "starting_structure": "a calculated one from the Open Quantum Materials Database"}, "values": {"conductivity_W_per_m_K": 33, "conductivity_by_axis_W_per_m_K": {"a": 35, "b": 27, "c": 39}, "isotopically_pure_conductivity_W_per_m_K": 35, "conductivity_in_100_nm_grains_W_per_m_K": 19, "conductivity_by_axis_within_one_100_nm_grain_W_per_m_K": {"a": 18, "b": 14, "c": 23}, "frequency_below_which_heat_is_carried_in_100_nm_grains_cm-1": {"50%": 147, "90%": 306}, "percent_of_heat_by_the_lowest_three_branches_in_100_nm_grains": 65, "lattice_thermal_diffusivity_mm2_per_s": 12, "isochoric_heat_capacity_MJ_per_m3_K": 2.78, "heat_carriers": {"median_free_path_nm": 69, "median_speed_km_per_s": 4.3, "median_lifetime_ps": 14, "percent_of_heat_capacity_that_carries_half_the_heat": 1.8}, "frequency_below_which_heat_is_carried_cm-1": {"50%": 110, "90%": 249}, "percent_of_heat_by_frequency_cm-1": {"0 to 50": 15, "50 to 100": 32, "100 to 150": 23, "150 to 200": 14, "200 to 250": 7, "250 to 300": 4, "300 to 350": 2, "over 350": 4}, "percent_of_heat_by_branch": {"1": 27, "2": 27, "3": 24, "4": 7, "5": 4, "6": 2, "7 to 18": 8}, "modes_that_carry_the_most_heat": [{"branch": 2, "at": "q = (1/9, 0, 0)", "equivalent_wavevectors": 2, "frequency_cm-1": 28, "speed_km_per_s": 4.9, "lifetime_ps": 390, "percent_of_heat": 2.6}, {"branch": 2, "at": "q = (0, 0, 1/17)", "equivalent_wavevectors": 2, "frequency_cm-1": 32, "speed_km_per_s": 4.9, "lifetime_ps": 290, "percent_of_heat": 2.3}, {"branch": 1, "at": "q = (0, 1/7, 1/17)", "equivalent_wavevectors": 4, "frequency_cm-1": 38, "speed_km_per_s": 4.3, "lifetime_ps": 160, "percent_of_heat": 1.7}, {"branch": 3, "at": "q = (1/9, 1/7, 1/17)", "equivalent_wavevectors": 8, "frequency_cm-1": 83, "speed_km_per_s": 7.5, "lifetime_ps": 28, "percent_of_heat": 1.6}, {"branch": 3, "at": "q = (0, 0, 1/17)", "equivalent_wavevectors": 2, "frequency_cm-1": 55, "speed_km_per_s": 8.5, "lifetime_ps": 69, "percent_of_heat": 1.6}, {"branch": 2, "at": "q = (1/9, 1/7, 0)", "equivalent_wavevectors": 4, "frequency_cm-1": 52, "speed_km_per_s": 7.0, "lifetime_ps": 49, "percent_of_heat": 1.4}, {"branch": 3, "at": "q = (1/9, 0, 1/17)", "equivalent_wavevectors": 4, "frequency_cm-1": 75, "speed_km_per_s": 8.5, "lifetime_ps": 36, "percent_of_heat": 1.4}, {"branch": 3, "at": "q = (1/9, 1/7, 0)", "equivalent_wavevectors": 4, "frequency_cm-1": 64, "speed_km_per_s": 7.6, "lifetime_ps": 39, "percent_of_heat": 1.4}], "heat_capacity_weighted_anharmonic_linewidth_percent_of_frequency": 1.1, "cubic_forces_at_classical_thermal_displacements_percent_of_harmonic": 12, "four_phonon_percent_of_heat_carrying_phonons_scattering": 4, "tunnelling_percent_of_conductivity": 1}, "ground_state": {"method": "r²SCAN", "program": "dft", "energy_above_hull_meV_per_atom": 51, "magnetic_order": "none"}, "notes_on_the_results": {"notes": ["The conductivity would be 4% higher without four-phonon scattering, and 1% higher in the relaxation-time approximation.", "Our own correction for the longest sound waves, which phono3py's mesh samples poorly, gives 9% of the conductivity.", "By the fitted force constants, the lowest optical mode at Γ is 131 cm⁻¹, with 100% of its kinetic energy on O (58% on O1 and 42% on O2); and the lowest mode of the waves that double the cell, at the zone-boundary point q = (1, 0, 0), is 102 cm⁻¹, moving the atoms mostly along a, with 51% of its kinetic energy on Sn, 35% on Ge and 14% on O.", "A separate calculation of its harmonic spectrum, by frozen waves, found no imaginary mode at its own wavevectors.", "The remaining notes are on the crystal's structure and ground state.", "The crystal's relaxation began in space group P2/m with 6 atoms in the primitive cell, and ended within 0.03 Å of the higher symmetry of space group Cmmm."]}, "run_times": {"this_property": ["Drawing of randomly displaced supercells: 1 s on 4 vCPUs (Intel Xeon).", "r²SCAN single point, 158 runs: from 7 s (18 atoms, 3×3×3 k-mesh) to 33 s (30 atoms, 24 k-points) on 4 vCPUs (AMD EPYC), summing to 39 min.", "r²SCAN single point, 2 runs (30 atoms, 48 k-points): 9 to 11 s each on 16 vCPUs (AMD EPYC).", "r²SCAN DFPT permittivity and Born charges with their ground state (6 atoms, 216 k-points, further k-points of its own for the field's response): 28 s on 16 vCPUs (AMD EPYC).", "phono3py and FourPhonon, phonon Boltzmann transport with three-phonon scattering and randomly sampled four-phonon processes, after a fit of force constants to given forces (6 atoms, 2,142 three-phonon q-points): 4.4 min on 16 vCPUs (Intel Xeon).", "Together these used 4.0 vCPU-hours."]}}